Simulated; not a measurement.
{"formula": "PbMn3(PO4)3", "space_group": "Imma", "property": "magnetic ground state among collinear orders", "method": {"name": "r²SCAN+U (U = 1.7 eV on Mn)", "program": "dft", "known_error": "On oxides and halides with a U in our tests, it told rightly whether a magnet has a net moment or is an antiferromagnet in 158 of 184, missed measured ordered moments by 0.3 μB on average, and gave an order to 10 of 11 that really have none. Its competing phases and elements may have used one too. Put on one zero, their energies agreed within 0.13 meV per atom in nine of ten, but about one magnetic run in fifty ended in another state."}, "notes": ["The moments are spins alone, and a site's is that within a sphere whose radius is about 0.4 of its atom's shortest bond.", "A label such as Mn1 counts that element's sites, in the structure's order.", "The values with spin–orbit coupling rest on a further run, with no atom moved and the spins started along c. All the others leave it out.", "In our tests on oxides of divalent Mn or Ni, the gap in r²SCAN with a U was mostly too narrow, by up to 1.8 eV."], "caution": "Some of these results are doubtful; see the notes after them.", "values": {"magnetic_order": "antiferromagnetic", "kind_of_order_is_decided_in_this_method": true, "net_moment_μB_per_formula_unit": 0.0, "site_moments_μB": {"Mn1": [3.51, -3.51], "Mn2": [4.23, -4.23]}, "with_spin_orbit": {"sizes_of_spin_moments_μB": {"Mn": {"from": 3.51, "to": 4.22}}}, "without_it_on_the_same_k_points": {"sizes_of_spin_moments_μB": {"Mn": {"from": 3.51, "to": 4.23}}}, "list_of_orders": [{"order": "the ground state's order (spins opposed in all of the Mn2–Mn2 pairs at 3.28 Å, none of the Mn1–Mn2 pairs at 3.58 Å and none of the Mn2–Mn2 pairs at 4.97 Å)", "energy_meV_per_magnetic_atom": -1.5}, {"order": "parallel spins", "energy_meV_per_magnetic_atom": 0}, {"order": "spins opposed in half of the Mn2–Mn2 pairs at 3.28 Å, 1/4 of the Mn1–Mn2 pairs at 3.58 Å and half of the Mn2–Mn2 pairs at 4.97 Å", "energy_meV_per_magnetic_atom": 3.1}]}, "structure": {"cell": {"a": 10.328, "b": 13.917, "c": 6.661}, "sites": [["Pb", "4e", 0, 0.25, 0.3864], ["Mn", "4a", 0, 0, 0], ["Mn", "8g", 0.25, 0.6325, 0.25], ["P", "4e", 0, 0.25, 0.908], ["P", "8g", 0.25, 0.073, 0.25], ["O", "8h", 0, 0.1602, 0.0403], ["O", "8i", 0.1181, 0.25, 0.7645], ["O", "16j", 0.1385, -0.0007, 0.1986], ["O", "16j", 0.2076, 0.1333, 0.4287]], "relaxed_in": "r²SCAN+U (U = 1.7 eV on Mn)", "starting_structure": "a measured one from the Crystallography Open Database"}, "ground_state": {"method": "r²SCAN+U", "program": "dft", "energy_above_hull_meV_per_atom": 0}, "notes_on_the_results": {"notes": ["By their coarse meshes of k-points, the list's energies can be several meV off.", "Spins are opposed in all of the Mn2–Mn2 pairs at 3.27 Å and in none of the Mn1–Mn2 pairs at 3.58 Å. The spins form (010) layers 1.8 to 3.3 Å apart, three up and three down.", "This is the lowest state found from 19 collinear starts. The list's distances and energies, per Mn, are from rougher runs with fewer k-points, on the structure relaxed from parallel spins. With the two compared states relaxed and with the full k-points, this state lies 1.5 meV per Mn below parallel spins. The list leaves out further states, from +3.5 up.", "The electrons with a U may settle in several states, and this is the lowest that a search found in this cell.", "The ground state's band edges weren't searched for again with spin–orbit coupling, so its gap with that may be too wide."]}}